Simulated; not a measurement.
{"formula": "Na5YW4O16", "space_group": "I4_1/a", "property": "band gap", "method": {"name": "HSE06, without phonons or spin–orbit coupling, but for the values that name the coupling", "program": "dft"}, "notes": ["The change that spin–orbit coupling makes to the gap is from HSE06 made self-consistent with it."], "structure": {"origin_choice": 2, "cell": {"a": 11.436, "c": 11.262}, "sites": [["Na", "4a", 0, 0.25, 0.125], ["Na", "16f", 0.1198, 0.0447, 0.8447], ["Y", "4b", 0, 0.25, 0.625], ["W", "16f", 0.093, 0.0669, 0.3642], ["O", "16f", 0.0303, 0.398, 0.275], ["O", "16f", 0.0608, 0.3644, 0.7886], ["O", "16f", 0.0808, 0.4283, 0.5582], ["O", "16f", 0.1837, 0.465, 0.9807]], "relaxed_in": "r²SCAN", "starting_structure": "a calculated one from the Materials Project"}, "values": {"band_gap_eV": 6.19, "gap_type": "direct", "valence_top_at": "Γ", "conduction_bottom_at": "Γ", "least_direct_gap_eV": 6.19, "band_gap_with_spin_orbit_eV": 6.15, "least_direct_gap_with_spin_orbit_eV": 6.15}, "ground_state": {"method": "r²SCAN", "program": "dft", "energy_above_hull_meV_per_atom": 0, "band_gap_eV": 5.08, "band_gap_with_spin_orbit_eV": 5.04, "magnetic_order": "none"}, "notes_on_the_results": {"on_the_method": {"known_error": "In our tests on 35 oxides of early transition metals to which it gave over 4 eV, HSE06's gap was always wider than the measured one, mostly an edge of absorption, by 1.0 eV on average."}}, "run_times": {"this_property": ["HSE06 single point with band energies (52 atoms, 2×2×2 k-mesh, bands at 1 k-point): 25 s on 16 vCPUs (AMD EPYC).", "HSE06 single point (52 atoms, 4 k-points): 15 s on 16 vCPUs (AMD EPYC).", "HSE06+SOC single point (52 atoms, 4 k-points): 79 s on 32 vCPUs (AMD EPYC).", "Together these used 53 vCPU-minutes."]}}